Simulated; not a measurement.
{"formula": "Co2VTe6", "space_group": "C2/m", "property": "orbital make-up of the electronic states", "method": {"name": "r²SCAN+rVV10, with Löwdin's projections of the states", "program": "our DFT code", "known_error": "In our tests on 61 crystals, our DFT code and VASP agreed within 0.05 eV on a centre and 1 point on a share nine times in ten, but another choice of orbitals often changes a share by 10 to 60% of itself, and typically moves a centre by 0.1 eV, or by 0.3 for an early metal's d and 0.7 for a metal's p."}, "notes": ["Our DFT code projects the states on free atoms' orbitals, made orthogonal by Löwdin's method, and our own script averages over energy, so counts and shares are approximate.", "A shell's centre is the mean energy of the middle 80% of its filled states, over all its element's atoms, and its marks are the means around their 10% and 90% points. Its count includes its share of the bonds, so a formally empty shell has one too.", "Energies are from the Fermi level, and states are counted down to −12 eV, or −17 for V 3d, Te 5s and Te 5p. A shell may have gaps between its marks, so its centre is a mean and needn't be a level. Weight in a distant band can pull a mark far out, and the centre too.", "Densities of states are of both spins, and are converged to about 5%, except beside narrow peaks and in dips. Those at the Fermi level are averaged over about 0.1 eV, so beside a steep edge they take in its tail.", "The rest of the states lies in shells that aren't named, such as most elements' outer s, or in no orbital, as between the atoms. Most metals' empty p shells aren't projected on, so their neighbours' counts and shares take in part of that weight.", "These states are calculated without spin–orbit coupling, which would split Te 5p.", "The remaining notes are on the crystal's structure and ground state.", "r²SCAN+rVV10 can give a metal moments that are too large, or that the real one lacks, and can choose the wrong order."], "caution": "The crystal's structure or ground state is in some doubt; see the notes after the results.", "structure": {"cell": {"a": 13.098, "b": 3.672, "c": 10.397, "beta": 118.87}, "sites": [["Co", "4i", 0.3435, 0, 0.6812], ["V", "2a", 0, 0, 0], ["Te", "4i", 0.0048, 0, 0.2606], ["Te", "4i", 0.3099, 0, 0.4179], ["Te", "4i", 0.3286, 0, 0.9156]], "relaxed_in": "r²SCAN+rVV10", "starting_structure": "a calculated one from the Alexandria database"}, "values": {"filled_shells": {"Co 3d": {"electrons_per_atom": 8.0, "centre_eV": -1.82, "lower_mark_eV": -3.6, "upper_mark_eV": -0.8}, "V 3d": {"electrons_per_atom": 3.9, "centre_eV": -1.84, "lower_mark_eV": -4.6, "upper_mark_eV": -0.4}, "Te 5s": {"electrons_per_atom": 1.9, "centre_eV": -11.46, "lower_mark_eV": -12.8, "upper_mark_eV": -7.8}, "Te 5p": {"electrons_per_atom": 4.2, "centre_eV": -3.18, "lower_mark_eV": -5.4, "upper_mark_eV": -0.9}}, "states_at_the_fermi_level_per_eV_per_atom": 0.37, "mean_states_per_eV_per_atom_in_ranges_from_the_fermi_level": {"−1.5 to 0 eV": 1.05, "−0.3 to 0 eV": 0.38, "0 to 0.3 eV": 0.44, "0 to 1.5 eV": 0.58}, "shares_at_the_fermi_level_percent": {"Te 5p": 44, "V 3d": 30, "Co 3d": 23, "Te 5s": 1, "the rest": 2}, "states_at_the_fermi_level_per_eV_per_atom_of_its_element": {"Co 3d": 0.38, "V 3d": 1.0, "Te 5s": 0.007, "Te 5p": 0.25}}, "ground_state": {"method": "r²SCAN+rVV10", "program": "our DFT code", "energy_above_hull_meV_per_atom": 82, "magnetic_order": "antiferromagnetic"}, "notes_on_the_results": {"notes": ["Within 1.5 eV of the Fermi level the density of states, per eV and atom and averaged over about 0.1 eV, is highest (2.04) at −1.15 eV. It stays above half of that from −1.53 to −0.88 eV, which reaches beyond those 1.5 eV. Within 1.5 eV of the Fermi level it is lowest (0.34) at −0.10 eV.", "The remaining notes are on the crystal's structure and ground state.", "In its magnetic order, a distortion strains the crystal by up to 1.2% and shifts atoms by up to 0.05 Å, which is averaged out in the structure that is given."]}, "run_times": {"this_property": ["Our DFT code, r²SCAN+rVV10 single point with density of states (18 atoms, 120 k-points, 800-point k-mesh for the density of states, spin-polarised): 4.2 min on 16 vCPUs (AMD EPYC)."]}}